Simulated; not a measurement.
{"formula": "TaNb2Sn", "space_group": "P4_2/mmc", "property": "optical response and colour of a metal", "method": {"name": "r²SCAN", "program": "dft", "known_error": "In our tests on 21 metals, its reflectance near 633 nm missed the measured one by 4 percentage points in the median, but by 19 to 28 in copper, TiN and AuAl₂, and in an earlier test by 38 in VN."}, "notes": ["The spectrum is that of independent particles, without local fields or spin–orbit coupling. The free electrons' damping isn't calculated, but taken as 0.1 eV. The transitions between bands are smeared by 0.1 eV, and their lifetimes, which would smooth peaks and dips, are left out.", "A reflectance is a flat surface's at normal incidence, and the colour is that of its mirror reflection in daylight. They and ε are means over polarisations. The film is free-standing and has that mean ε, and the sunlight is AM1.5G. The sphere is far smaller than the wavelength, and a value for a range is a mean over photon energy.", "The lowest plasmon is taken as the first energy at which ε₁ rises through zero with an ε₂ under 2, or under 5 if that zero is sharp. The strongest peak of energy loss can lie far higher. Over 8 eV ε₁ often grazes zero, so the plasmon can be many eV wide, and another zero could have counted. Its energy hasn't been tested against measurement."], "values": {"unscreened_plasma_energy_of_free_electrons_eV": 3.53, "polarisation_of_plasmon_and_onset": "none, as they are those of the mean ε", "lowest_plasmon_eV": 18.8, "interband_onset_eV": null, "reflectance_percent": {"450 nm": 53, "550 nm": 54, "633 nm": 56, "650 nm": 56}, "permittivity_at_633_nm": {"ε1": 1.9, "ε2": 25}, "interband_ε2": {"0.5 eV": 84, "0.75 eV": 50, "1 eV": 37, "1.25 eV": 32, "1.5 eV": 28, "2 eV": 24, "3 eV": 20, "5 eV": 10}, "colour_CIELAB": {"L*": 79, "a*": 0, "b*": 2, "C*": 2}, "sunlight_absorbed_by_an_opaque_piece_percent": 41, "daylight_through_a_10_nm_film_percent": 19, "width_of_hyperbolic_range_eV": 0.0, "absorption_of_a_small_sphere_in_water_um2_per_um3": {"400 to 700 nm": 11, "700 to 1350 nm": 4.6}, "mean_interband_ε2_from_800_to_2500_nm": 42}, "structure": {"cell": {"a": 5.257, "c": 5.386}, "sites": [["Ta", "2e", 0, 0, 0.25], ["Nb", "4k", 0.2416, 0.5, 0.5], ["Sn", "2c", 0, 0.5, 0]], "relaxed_in": "r²SCAN", "starting_structure": "a calculated one from the Open Quantum Materials Database"}, "ground_state": {"method": "r²SCAN", "program": "dft", "energy_above_hull_meV_per_atom": 0, "magnetic_order": "none"}, "notes_on_the_results": {"notes": ["The DFT code found the electrons' ground state again for the spectrum, with its own PAW datasets, at the structure that an earlier build had relaxed. The spectrum's ε₁ includes, at each photon energy, the part from the empty bands above those that are summed, and from the atoms' cores where their datasets allow that.", "The free electrons' plasma energy is 3.53 eV (3.5 across c and 3.6 along c). The mean ε₁ first rises through zero at 1.23 eV, but with an ε₂ of 33 that is too damped to count as a plasmon. The lowest zero that is sharp, or has little loss, is the plasmon at 18.80 eV.", "The mean ε₂ of the transitions between bands is already over 1 at 0.3 eV, the lowest energy that is looked at, so no onset is given. A clear window, in which it stays under 1 just above the plasmon, is looked for only where the plasmon lies under 5 eV.", "At 633 nm, depending on the polarisation, it reflects 59% across c and 49% along c, a contrast of 10 points.", "The absorption of a small sphere of it in water has no strong, clear peak between 0.5 and 5 eV, but rises to 51 μm² per μm³ by 5 eV. The sphere's plasmon needs ε₁ near −3.5 and a small ε₂.", "From 1.16 eV to 1.67 eV, ε₁ is negative for one polarisation and positive for another, and that is the widest of several such stretches. But to count as hyperbolic it has to be larger in size than ε₂ in both, and no such range is 0.05 eV wide. Within that stretch it comes nearest at 1.58 eV, where ε is 4.2 + 30i across c and −2.9 + 21i along c."]}, "run_times": {"this_property": ["r²SCAN single point with independent-particle optics (8 atoms, 392 k-points, 75 empty bands, k·p interpolation between 196 of the k-points): 60 s on 16 vCPUs (Intel Xeon)."]}}